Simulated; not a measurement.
{"formula": "ZrRuB4", "space_group": "Cmmm", "property": "relaxed structure and formation energy", "method": {"name": "r²SCAN", "program": "dft", "known_error": "On alloys and other crystals with few anions or none in our tests, it missed measured formation enthalpies by 0.05 eV per atom and volumes by 1.5% on average. Its competing phases and elements may have used any of our builds. Put on one zero, their energies agreed within 0.13 meV per atom in nine of ten, but about one magnetic run in fifty ended in another state."}, "notes": ["A learned potential took the relaxation's first steps, and DFT finished it. No distortion of lower symmetry was looked for, except any that an order of spins or orbitals brings, so the crystal may be unstable against one.", "The hull is built from a list of measured and predicted phases of these elements, in the same method. Most of those were relaxed by a learned potential and then loosely by DFT, which in a few left the potential's cell as it was.", "In our tests the cohesive energies of 22 transition metals missed by 0.4 eV per atom on average, and a compound carries its elements' errors in proportion.", "The states at the Fermi level are averaged over about 0.1 eV.", "A label such as B1 counts that element's sites, in the structure's order.", "Our list of phases has no other structure of this formula, so none was compared."], "values": {"formation_energy_eV_per_atom": -0.657, "energy_above_hull_meV_per_atom": 30, "cohesive_energy_eV_per_atom": 6.78, "band_gap_eV": 0.0, "states_at_fermi_level_per_eV_per_atom": 0.25, "unenhanced_sommerfeld_coefficient_mJ_per_K2_per_mol_of_atoms": 0.59, "density_g_per_cm3": 6.86, "volume_Å3_per_atom": 9.51, "magnetic_order": "none", "dimensions_of_bonding": 3, "is_polar": false, "nearest_neighbours_Å": {"B–B": 1.69, "Ru–B": 2.21, "Zr–B": 2.55}, "neighbours": {"Zr": "14 B (2 at 2.55, 4 at 2.66 and 8 at 2.67 Å), 4 Ru (2 at 2.91 and 2 at 3.08 Å) and 2 Zr at 3.43 Å", "Ru": "10 B (2 at 2.21, 4 at 2.28 and 4 at 2.36 Å), 1 Ru at 2.74 Å and 4 Zr (2 at 2.91 and 2 at 3.08 Å)", "B1": "3 B (1 at 1.71 and 2 at 1.88 Å), 2 Ru at 2.21 Å and 4 Zr at 2.66 Å", "B2": "3 B (2 at 1.72 and 1 at 1.73 Å), 4 Ru at 2.36 Å and 2 Zr at 2.55 Å", "B3": "3 B (1 at 1.69, 1 at 1.72 and 1 at 1.88 Å), 2 Ru at 2.28 Å and 4 Zr at 2.67 Å"}, "lowest_mixture_of_other_formulas": [{"formula": "RuB2", "space_group": "Pmmn", "share_of_atoms": 0.5, "formation_energy_eV_per_atom": -0.312, "structure_is_from": "the Materials Project"}, {"formula": "ZrB2", "space_group": "P6/mmm", "share_of_atoms": 0.5, "formation_energy_eV_per_atom": -1.063, "structure_is_from": "the Materials Project"}], "energy_above_that_mixture_meV_per_atom": 30}, "structure": {"cell": {"a": 7.235, "b": 9.196, "c": 3.43}, "sites": [["Zr", "4i", 0, 0.2006, 0], ["Ru", "4g", 0.3106, 0, 0], ["B", "4h", 0.1181, 0, 0.5], ["B", "4j", 0, 0.4062, 0.5], ["B", "8q", 0.2217, 0.3391, 0.5]], "relaxed_in": "r²SCAN", "before_relaxation": {"source": "a calculated one, made by putting other elements into a structure from the Materials Project or the Crystallography Open Database and relaxing it with the learned potential PET-OMat", "space_group": "Cmmm", "cell": {"a": 7.238, "b": 9.209, "c": 3.441}, "sites": [["Zr", "4i", 0, 0.2002, 0], ["Ru", "4g", 0.3114, 0, 0], ["B", "4h", 0.1184, 0, 0.5], ["B", "4j", 0, 0.4064, 0.5], ["B", "8q", 0.2226, 0.3392, 0.5]]}}, "notes_on_the_results": {"notes": ["The formation energy is relative to ω-Zr (lower in r²SCAN than its usual form), hcp Ru and α-rhombohedral B.", "No lower state came from starting with parallel or opposed spins."]}, "run_times": {"relaxation_and_ground_state": ["The learned potential PET-MAD, first guess at the structure, which DFT may not use (12 atoms): 10 s on 4 vCPUs (AMD EPYC).", "r²SCAN single point, 8 runs (12 atoms): from 7 s (288 k-points, light settings) to 18 s (288 k-points, spin-polarised, light settings) on 4 vCPUs (AMD EPYC), summing to 95 s.", "r²SCAN single point, 4 runs (24 atoms, 144 k-points, spin-polarised, light settings): 9 to 11 s each on 16 vCPUs (AMD EPYC), summing to 39 s.", "r²SCAN relaxation, 2 runs (12 atoms): 10 s (336 k-points, 7 steps) and 13 s (784 k-points, 4 steps) on 16 vCPUs (AMD EPYC).", "r²SCAN single point with band energies (12 atoms, 384 k-points, bands at 322 k-points): 9 s on 16 vCPUs (AMD EPYC).", "Together these used 26 vCPU-minutes."]}}